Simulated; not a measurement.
{"formula": "CoPO4", "space_group": "Pca2_1", "property": "refractive index and optical absorption", "method": {"name": "r²SCAN+U by independent particles, moved to HSE06's gap, without excitons, local fields, phonons or spin–orbit coupling", "program": "dft", "known_error": "We have no test on magnets, and in our tests on 54 other crystals with direct gaps over 1.2 eV, it missed the refractive index measured below the gap by 3% on average."}, "notes": ["In a magnet one shift for all transitions is crude, and those within an ion's own shell, which colour many such crystals, are missing.", "The onsets share the error of HSE06's gap. In our tests on 44 magnetic insulators of 3d metals, HSE06 missed the measured gap, mostly an edge of absorption, by 0.7 eV on average, and was usually too wide.", "Coordinates of k are in the reciprocal axes of the conventional cell.", "The remaining notes are on the crystal's structure and ground state.", "In our tests on oxides, the gap in r²SCAN with a U missed measured ones by 0.5 eV on average, and was about as often too wide as too narrow.", "r²SCAN+U can choose the wrong magnetic order, or give one to a crystal that really has none."], "caution": "The crystal's structure or ground state is in some doubt; see the notes after the results.", "values": {"refractive_index_at_long_wavelengths": 1.76, "electronic_permittivity": 3.11, "refractive_index_at_589_nm": 1.87, "refractive_index_at_589_nm_by_polarisation": {"along a": 1.85, "along b": 1.88, "along c": 1.87}, "birefringence_at_long_wavelengths": 0.026, "birefringence_at_589_nm": 0.037, "abbe_number": 7.6, "onset_of_direct_absorption_at_1_per_μm_eV": 3.04, "onset_above_band_gap_eV": 0.03, "onset_of_direct_absorption_at_10_per_μm_eV": 3.11, "direct_absorption_at_589_nm_per_μm": 0, "efficiency_of_an_ideal_solar_cell_0.5_μm_thick_by_direct_absorption_percent": 4.1}, "structure": {"cell": {"a": 10.237, "b": 5.222, "c": 13.396}, "sites": [["Co", "4a", 0.032, 0.1009, 0], ["Co", "4a", 0.2126, 0.4821, 0.2484], ["P", "4a", 0.0373, 0.6028, 0.8743], ["P", "4a", 0.2178, 0.9865, 0.6267], ["O", "4a", -0.0047, 0.5612, 0.4665], ["O", "4a", -0.0034, 0.8804, 0.8961], ["O", "4a", 0.0367, 0.4887, 0.281], ["O", "4a", 0.0706, 1.0071, 0.6052], ["O", "4a", 0.1847, 0.5886, 0.8542], ["O", "4a", 0.2072, 0.0815, 0.0348], ["O", "4a", 0.2513, 0.1438, 0.2206], ["O", "4a", 0.2531, 0.7045, 0.6457]], "relaxed_in": "r²SCAN+U (U = 2.3 eV on Co)", "starting_structure": "a calculated one from the Materials Project"}, "ground_state": {"method": "r²SCAN+U", "program": "dft", "energy_above_hull_meV_per_atom": 69, "magnetic_order": "ferrimagnetic"}, "notes_on_the_results": {"notes": ["Every transition is moved up by 1.40 eV, which makes the least direct gap 3.04 eV, as in HSE06. The band gap in HSE06 is 3.00 eV, and without a phonon or the flip of a spin nothing is absorbed between the two.", "The transition across r²SCAN+U's least direct gap, at the zone-boundary point k = (0, 0.5, 0), is weak: its Kane energy 2|p|²/m is 0.04 eV, as a mean over polarisations (0.00 along a, 0.05 along b and 0.07 along c). Several states lie at each end, and the Kane energy is summed over those at one end. The first transition at that point whose mean Kane energy is 1 eV or more lies 2.35 eV higher. But absorption is strong just above that gap, so the transition across the least direct gap doesn't describe the edge.", "The polarisations' onsets lie close together: their spread, from where one reaches 1 per μm to where all do, is 0.03 eV.", "Up to 10 eV, the mean ε₂, smoothed by 0.1 eV, has peaks of 2.8 at 3.4 eV and 2.1 at 4.8 eV.", "Sunlight (AM1.5G) offers 1.8 mA/cm² above the band gap of 3.00 eV, of which a film 500 nm thick on a mirror, with no reflection at its front, absorbs 1.6. With only the radiative loss of a perfect absorber with that gap, a film's efficiency would be 4.1%.", "The remaining notes are on the crystal's structure and ground state.", "Another structure of this formula, one from the Materials Project in space group Cmcm, lies 54 meV per atom below the crystal.", "Another structure of this formula, one from the Materials Project in space group Pnma, lies 47 meV per atom below the crystal.", "Its opposed Co moments are equal, as in an antiferromagnet, and it counts as ferrimagnetic only because no symmetry relates their sites."]}, "run_times": {"this_property": ["HSE06 single point with band energies (48 atoms, 12 k-points, bands at 5 k-points, spin-polarised): 3.7 min on 32 vCPUs (Intel Xeon).", "r²SCAN+U single point with independent-particle optics (48 atoms, 72 k-points, 36-point k-mesh for the optics, 373 bands, k·p interpolation between the k-points, spin-polarised): 4.2 min on 16 vCPUs (Intel Xeon).", "r²SCAN+U single point with independent-particle optics (48 atoms, 72 k-points, 1 k-point for the optics, 109 empty bands, spin-polarised): 10 min on 16 vCPUs (Intel Xeon).", "Together these used 5.8 vCPU-hours."]}}